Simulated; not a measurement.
{"formula": "MgV8O20", "space_group": "Pm", "property": "plasma frequency and Fermi velocity", "method": {"name": "r²SCAN+U+rVV10 (U = 1 eV on V)", "program": "The DFT code and BoltzTraP2 26.3.1", "known_error": "In our tests on 28 metals, its plasma frequencies missed the measured ones by 13% in the median and were mostly too high, most of all in the magnets Fe and FeSn, at 1.7 and 2.6 times the measured."}, "notes": ["BoltzTraP2 interpolated the bands from 430 irreducible k-points. The sums over the Fermi surface are at 300 K, without spin–orbit coupling. The plasma frequency is Drude's, unscreened. All electrons are taken to have one mean free path λ, which isn't calculated. Correlations that make electrons heavier are left out.", "These figures depend on the U, and this method can leave a real Mott insulator metallic.", "These are the figures of the magnetic order that is given, and can change much with that order.", "The remaining notes are on the crystal's structure and ground state.", "r²SCAN+U+rVV10 can choose the wrong magnetic order, or give one to a crystal that really has none.", "A U can give moments to a compound with one d electron that really has none, as it does the metal SrVO₃, and VO₂, whose ions really pair."], "caution": "Some of these results are doubtful; see the notes after them.", "structure": {"cell": {"a": 9.811, "b": 3.564, "c": 10.162, "beta": 89.81}, "sites": [["Mg", "1a", -0.0003, 0, 0.0032], ["V", "1a", 0.0807, 0, 0.3972], ["V", "1a", 0.272, 0, 0.7559], ["V", "1a", 0.5815, 0, 0.6663], ["V", "1a", 0.7776, 0, 0.2873], ["V", "1b", 0.0189, 0.5, 0.7592], ["V", "1b", 0.2131, 0.5, 0.1915], ["V", "1b", 0.5223, 0.5, 0.2603], ["V", "1b", 0.7178, 0.5, 0.8741], ["O", "1a", 0.0733, 0, 0.8171], ["O", "1a", 0.1445, 0, 0.5403], ["O", "1a", 0.2166, 0, 0.2552], ["O", "1a", 0.3526, 0, 0.8894], ["O", "1a", 0.4058, 0, 0.6348], ["O", "1a", 0.5857, 0, 0.2395], ["O", "1a", 0.6537, 0, 0.5278], ["O", "1a", 0.716, 0, 0.8148], ["O", "1a", 0.872, 0, 0.1551], ["O", "1a", 0.9005, 0, 0.4138], ["O", "1b", 0.0867, 0.5, 0.3418], ["O", "1b", 0.1113, 0.5, 0.0584], ["O", "1b", 0.2198, 0.5, 0.7297], ["O", "1b", 0.3925, 0.5, 0.1448], ["O", "1b", 0.441, 0.5, 0.3945], ["O", "1b", 0.5867, 0.5, 0.7277], ["O", "1b", 0.6436, 0.5, 0.0118], ["O", "1b", 0.7287, 0.5, 0.3062], ["O", "1b", 0.8964, 0.5, 0.9117], ["O", "1b", 0.9158, 0.5, 0.6401]], "relaxed_in": "r²SCAN+U+rVV10 (U = 1 eV on V)", "starting_structure": "a calculated one from the Materials Project"}, "values": {"plasma_frequency_eV": 0.34, "rms_fermi_velocity_1e5_m_per_s": 0.69, "resistivity_times_mean_free_path_1e-16_ohm_m2": 335, "lowest_plasma_frequency_eV": 0.06, "highest_plasma_frequency_eV": 0.58, "resistivity_times_mean_free_path_along_best_axis_1e-16_ohm_m2": 122, "resistivity_times_mean_free_path_along_worst_axis_1e-16_ohm_m2": null, "spin_polarisation_of_current_percent": 100}, "ground_state": {"method": "r²SCAN+U+rVV10", "program": "dft", "energy_above_hull_meV_per_atom": 48, "magnetic_order": "ferromagnetic", "kind_of_order_is_decided_in_this_method": false}, "notes_on_the_results": {"notes": ["The plasma frequency is 0.58 eV along b, 0.10 at 2° from the normal to the bc plane and 0.06 at 2° from c, with a root mean square of 0.34.", "The resistivity times λ is 122 × 10⁻¹⁶ Ω m² along b, 1900 along a and 5500 along c, with a harmonic mean of 335. A product of over 999 isn't given as a value, since it is only rough, and the k-mesh's noise can make it far too low.", "The mean plasma frequency is 0.34 eV for the majority spin and 0.00 eV for the minority spin, which add in squares. In these sums the two spins have 0.11 and 0.00 states per eV and atom. With one relaxation time, the current's spin polarisation is 100%, in favour of the majority spin.", "A plasma frequency under 0.2 eV may be mostly the k-mesh's noise.", "The remaining notes are on the crystal's structure and ground state.", "The magnetic order is undecided, since the lowest states are too close to rank with confidence.", "The ground state's Fermi level lies about 0.6 eV above a gap of about 1.5 eV, with 2 electrons between them for every 29 atoms.", "The crystal comes out as a metal with its U, which suits insulators: a U favours moments, and an order of charges or orbitals that would open a gap can be missed."]}, "run_times": {"this_property": ["r²SCAN+U+rVV10 single point with band energies, 5 runs (29 atoms, 384 k-points, spin-polarised): from 2.8 min (bands at 72 k-points) to 6.0 min (bands at 430 k-points) on 16 vCPUs (AMD EPYC), summing to 20 min.", "BoltzTraP2, band interpolation and Boltzmann transport, 3 runs (29 atoms, 6 bands): from 2 s (72 irreducible k-points) to 3 s (430 irreducible k-points) on 4 vCPUs (AMD EPYC), summing to 7 s.", "Together these used 5.4 vCPU-hours."]}}